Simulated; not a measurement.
{"formula": "YPdP", "space_group": "Pnma", "property": "orbital make-up of the electronic states", "method": {"name": "r²SCAN, with Löwdin's projections of the states", "program": "our DFT code", "known_error": "In our tests on 61 crystals, our DFT code and VASP agreed within 0.05 eV on a centre and 1 point on a share nine times in ten, but another choice of orbitals often changes a share by 10 to 60% of itself, and typically moves a centre by 0.1 eV, or by 0.3 for an early metal's d and 0.7 for a metal's p."}, "notes": ["Our DFT code projects the states on free atoms' orbitals, made orthogonal by Löwdin's method, and our own script averages over energy, so counts and shares are approximate.", "A shell's centre is the mean energy of the middle 80% of its filled states, over all its element's atoms, and its marks are the means around their 10% and 90% points. Its count includes its share of the bonds, so a formally empty shell has one too.", "Energies are from the Fermi level, and states are counted down to −12 eV, or −17 for Y 4d and P 3p. A shell may have gaps between its marks, so its centre is a mean and needn't be a level. Weight in a distant band can pull a mark far out, and the centre too.", "Densities of states are of both spins, and are converged to about 5%, except beside narrow peaks and in dips. Those at the Fermi level are averaged over about 0.1 eV, so beside a steep edge they take in its tail.", "The rest of the states lies in shells that aren't named, such as most elements' outer s, or in no orbital, as between the atoms. Most metals' empty p shells aren't projected on, so their neighbours' counts and shares take in part of that weight.", "The d shell of Y is wide enough to take in part of the neighbours' states, so its weight in the filled states and at the Fermi level can be too high."], "caution": "The crystal's structure or ground state is in some doubt; see the notes after the results.", "structure": {"cell": {"a": 6.951, "b": 4.009, "c": 7.73}, "sites": [["Y", "4c", 0.0297, 0.25, 0.1893], ["Pd", "4c", 0.1509, 0.25, 0.5613], ["P", "4c", 0.2509, 0.25, 0.8786]], "relaxed_in": "r²SCAN", "starting_structure": "a calculated one from the Alexandria database"}, "values": {"filled_shells": {"Y 4d": {"electrons_per_atom": 2.1, "centre_eV": -3.43, "lower_mark_eV": null, "upper_mark_eV": -1.1}, "Pd 4d": {"electrons_per_atom": 9.3, "centre_eV": -3.71, "lower_mark_eV": -5.4, "upper_mark_eV": -1.9}, "P 3p": {"electrons_per_atom": 3.9, "centre_eV": -4.01, "lower_mark_eV": -6.0, "upper_mark_eV": -1.3}}, "states_at_the_fermi_level_per_eV_per_atom": 0.026, "mean_states_per_eV_per_atom_in_ranges_from_the_fermi_level": {"−1.5 to 0 eV": 0.35, "−0.3 to 0 eV": 0.025, "0 to 0.3 eV": 0.098, "0 to 1.5 eV": 0.4}, "shares_at_the_fermi_level_percent": {"Y 4d": 67, "Pd 4d": 15, "P 3p": 9, "the rest": 9}, "states_at_the_fermi_level_per_eV_per_atom_of_its_element": {"Y 4d": 0.052, "Pd 4d": 0.012, "P 3p": 0.007}}, "ground_state": {"method": "r²SCAN", "program": "our DFT code", "energy_above_hull_meV_per_atom": 8, "magnetic_order": "none"}, "notes_on_the_results": {"notes": ["Part of Y 4d lies far down, among the s bands, which pull its lower mark down to −8.9 eV, so that isn't given as a value.", "Within 1.5 eV of the Fermi level the density of states, per eV and atom and averaged over about 0.1 eV, is highest (0.92) at −1.30 eV. Within 1.5 eV of the Fermi level it is lowest (0.015) at −0.05 eV.", "The remaining notes are on the crystal's structure and ground state.", "The crystal lies 8 meV per atom above another structure of this formula, one built by analogy with a form of YNiP, in space group P6_3/mmc.", "The ground state's bands, in r²SCAN, touch or overlap only slightly, and that functional can close a real gap."]}, "run_times": {"this_property": ["Our DFT code, r²SCAN single point with density of states (12 atoms, 225 k-points, 1,440-point k-mesh for the density of states): 31 s on 16 vCPUs (AMD EPYC)."]}}